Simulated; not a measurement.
{"formula": "Mg3Mn2Al18", "space_group": "Fd-3m", "property": "surface energy and work function", "of": {"face": "(1 1 0)", "terminations": ["Mg2MnAl4, with 5 Al at 1.38 Å beneath it as cut", "5 Al, with 2 Al at 0.99 Å beneath it as cut"]}, "method": {"name": "r²SCAN on a slab", "program": "dft", "known_error": "In our r²SCAN tests on four faces of Fe and Ni, work functions were 0.25 to 1.0 eV too low, and Fe's mean surface energy matched measurement; other magnets' are untested."}, "notes": ["The slab was started in the crystal's magnetic order, and no other was tried at the face.", "The surface stress is rough: in our test on one face of a metal, it went from 0.8 to 1.9 N/m with the mesh and the thickness.", "The moments are sizes, for each element's outermost atoms, however deep those lie. Each is within a sphere whose radius is about 0.4 of its atom's shortest bond, so a change in that bond at the face changes the value by that alone.", "The cut breaks 27.3 Al–Al (2.70 to 2.89 Å), 17.7 Mg–Al (3.09 to 3.20 Å), 6.8 Mn–Al (2.55 to 2.77 Å) and 1.4 Mg–Mg (3.12 Å) bonds per nm², for the two new faces together.", "The slab's two sides differ, so its energy and stress are their means, and any pair of numbers is in the order of the terminations.", "The slab is bare and stoichiometric. A learned potential (PET-OMat) chose its cut and starting positions, from which r²SCAN relaxed it, with its middle held. A reconstruction may have been missed, and no other thickness was tried.", "The remaining notes are on the crystal's structure and ground state.", "r²SCAN can give a metal moments that are too large, or that the real one lacks, and can choose the wrong order."], "structure": {"origin_choice": 2, "cell": {"a": 14.394}, "sites": [["Mg", "8a", 0.125, 0.125, 0.125], ["Mg", "16c", 0, 0, 0], ["Mn", "16d", 0.5, 0.5, 0.5], ["Al", "48f", 0.488, 0.125, 0.125], ["Al", "96g", 0.0582, 0.0582, 0.326]], "relaxed_in": "r²SCAN", "starting_structure": "a calculated one from the Materials Project", "slab": {"atoms": 92, "thickness_A": 10.2, "surface_cell": {"a": 10.18, "b": 14.39, "gamma": 90.0}}}, "values": {"mean_surface_energy_J_per_m2": 1.11, "work_function_eV": [4.06, 4.26], "mean_tensile_surface_stress_averaged_over_directions_N_per_m": 1.5, "outer_atoms_move_out_from_slab_middle_A": [{"Al": {"least": -0.05, "greatest": 0.28}, "Mg": -0.13, "Mn": -0.22}, {"Al": 0.0}], "moment_within_spheres_of_topmost_atoms_μB": [{"Mn": 2.8}, {"Mn": 2.59}], "their_moment_within_spheres_in_the_crystal_μB": [{"Mn": 2.29}, {"Mn": 2.29}]}, "ground_state": {"method": "r²SCAN", "program": "dft", "energy_above_hull_meV_per_atom": 0, "magnetic_order": "ferromagnetic"}, "notes_on_the_results": {"notes": ["Another cut of this face gives 1.13 J/m²."]}, "run_times": {"this_property": ["The learned potential PET-OMat, first guess at the structure, which DFT may not use (46 atoms): 7 s on 4 vCPUs (Intel Xeon).", "The learned potential PET-OMat, screening and relaxations of candidate slabs, 4 runs: from 55 s (at most 96 atoms, 1 face) to 4.0 min (at most 200 atoms, 5 faces) on 16 vCPUs, summing to 8.2 min.", "r²SCAN relaxation in a fixed cell, 6 runs (92 atoms, spin-polarised, cell with vacuum, 5 steps): from 1.9 min (16 k-points) to 5.0 min (12 k-points) on 16 vCPUs (AMD EPYC), summing to 18 min.", "r²SCAN single point, 9 runs (spin-polarised): from 2.0 min (46 atoms, 288 k-points) to 4.9 min (92 atoms, 24 k-points, cell with vacuum) on 16 vCPUs (AMD EPYC), summing to 29 min.", "Together these used 15 vCPU-hours.", "These runs were for 6 cuts of its faces together."]}}